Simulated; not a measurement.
{"reaction": "AsEt3 → AsEt2 + Et", "what": "Loss of Et from triethylarsine as a radical, in the gas", "ligands": {"Et": "ethyl"}, "about": "Each species is calculated as one uncharged molecule in vacuum, in its lowest form found, whatever its form in a real solid, liquid or vapour. Molecules are chosen to fill series, and some have never been made.", "series": ["Loss of Et from MEt3 as a radical, in the gas", "Loss of X from AsX3 as a radical, in the gas", "Loss of Et from AsEtZ2 as a radical, in the gas", "Loss of Et from AsEtₙ as a radical, in the gas"], "method": {"program": "The DFT code, in Gaussian basis sets, with all electrons and scalar relativity (X2C).", "structures": "Shapes, conformers and spins were searched with the learned potential OrbMol-v2. The lowest few of each spin were then relaxed in PBE0-D3(BJ), which also gave the harmonic vibrations. That used x2c-TZVPPall on C and H, and the energies' basis on other atoms.", "energies": "Single points on those structures, each with a search for lower electronic states, in x2c-TZVPPall (quadruple zeta from K on) with added diffuse functions, and with no counterpoise correction. Open shells are unrestricted, and so is a singlet where that lowers it. Each species has the spin that is lowest in ωB97M-V, which is the main method. ωB97M(2) is a double hybrid.", "CCSD(T)": "On restricted Hartree–Fock orbitals, in x2c-TZVPPall, plus MP2's change on going to x2c-QZVPPall with added diffuse functions. Hf to Hg instead have cc-pwCVTZ-PP and cc-pwCVQZ-PP, with core potentials. The valence is correlated, with any shells just under it, and the rest is frozen. It isn't extrapolated to a complete basis.", "thermal_terms": "An ideal gas at 1 bar, of rigid rotors with PBE0-D3(BJ)'s unscaled harmonic vibrations. The entropy of modes under about 100 cm⁻¹ is damped by Grimme's formula. Only one conformer counts, so entropies and free energies of floppy molecules are rough. All the methods share these terms, and the spin–orbit shift.", "charges_and_bond_orders": "Intrinsic charges and spin populations come from the DFT code's own form of intrinsic atomic orbitals, and bond orders are Wiberg–Mayer indices in similar orbitals.", "spin_orbit_coupling": "Only degenerate radicals' first-order lowering is counted, from their PBE0 orbitals, or for a free atom from the DFT code's built-in PBE atom."}, "check_against_measurements": "On 36 measured main-group bond enthalpies (nearly all to H, halogens or alkyls, and none of them to Ga or In), ωB97M-V is off by a mean of 10 kJ/mol (3.1%), and passes the marks that were set beforehand. Its changes between like molecules are 18% off, and 40 of the 40 clear ones have the right sign. The other methods' mean errors are PBE0-D3(BJ) 4.7% on 39, r²SCAN-D4 5.4% on 39, ωB97M(2) 3.3%, CCSD(T) 3.3% on 38. Cases that the two ωB97M functionals were probably fitted to don't count for those.", "check_of_the_search": "Of 139 random reactions that were searched again, with 2.5 times the effort and other random starts, 0 of 263 species and 2 of 32 saddles came out over 4 kJ/mol lower. The largest fall in a barrier was 41 kJ/mol (13%). The reaction enthalpies moved by a mean of 0.1 kJ/mol (0.04%). That leaves out 1 whose repeat hadn't ended.", "products_less_reactants": {"enthalpy_at_298_K_kJ_per_mol": {"ωB97M-V": 258.6, "PBE0-D3(BJ)": 252.0, "r²SCAN-D4": 234.8, "ωB97M(2)": 268.8, "CCSD(T)": 263.3}, "agreement": "The 5 values agree on its sign. They span 34 kJ/mol, or 13% of ωB97M-V's.", "its_parts_kJ_per_mol": {"ωB97M-V electronic energy": 274.1, "spin–orbit shift": 0.0, "PBE0-D3(BJ) zero-point energy": -19.8, "heating to 298 K": 4.3}, "PBE0-D3(BJ)_entropy_at_298_K_J_per_mol_K": 196, "ωB97M-V_Gibbs_energy_at_1_bar_kJ_per_mol": {"298 K": 200, "500 K": 160, "700 K": 120}, "D3(BJ)_dispersion's_part_of_PBE0's_value_kJ_per_mol": 14.6}, "the_broken_bond_in_PBE0-D3(BJ)": {"ligand": "Et", "distances_Å": {"As–C": 1.973}, "bond_order": 0.96, "relaxed_force_constant_N_per_m": 236, "ligand's_intrinsic_charge_e": -0.17, "ligand's_Bader_charge_e": -0.28, "electronic_energy_to_part_the_unrelaxed_fragments_kJ_per_mol": 299, "their_relaxation_afterwards_kJ_per_mol": {"the rest": -1, "the ligand": -31}}, "ceilings_on_the_rate": {"method": "A rough ceiling, as no path was searched: the equilibrium constant, times the rate at which the two products would rejoin if every collision of hard spheres 5 Å across did so, and at most kT/h. A barrier to rejoining, a change of spin or the need to line up makes the real rate lower, perhaps by powers of ten. It's the forward rate alone, in the high-pressure limit, so a small molecule at a reactor's pressure can be far slower, and a surface far faster. The rates aren't checked against measurements, and an error of 10 kJ/mol changes one 8-fold at 300 °C. The methods share their entropies, whose error can be tenfold too, and isn't in the spread.", "200 °C": {"log10_of_the_rate_per_s": {"ωB97M-V": -8.4, "PBE0-D3(BJ)": -7.6, "r²SCAN-D4": -5.7, "ωB97M(2)": -9.5, "CCSD(T)": -8.9}, "spread_across_methods_in_powers_of_ten": 3.8, "in_ωB97M-V": {"set_by": "the products' parting", "ΔH_kJ_per_mol": 258, "log10_of_the_prefactor_of_exp(−ΔH/RT)_per_s": 20.2}}, "300 °C": {"log10_of_the_rate_per_s": {"ωB97M-V": -3.4, "PBE0-D3(BJ)": -2.8, "r²SCAN-D4": -1.2, "ωB97M(2)": -4.3, "CCSD(T)": -3.8}, "spread_across_methods_in_powers_of_ten": 3.1, "in_ωB97M-V": {"set_by": "the products' parting", "ΔH_kJ_per_mol": 258, "log10_of_the_prefactor_of_exp(−ΔH/RT)_per_s": 20.1}}, "400 °C": {"log10_of_the_rate_per_s": {"ωB97M-V": 0.1, "PBE0-D3(BJ)": 0.6, "r²SCAN-D4": 1.9, "ωB97M(2)": -0.7, "CCSD(T)": -0.3}, "spread_across_methods_in_powers_of_ten": 2.6, "in_ωB97M-V": {"set_by": "the products' parting", "ΔH_kJ_per_mol": 257, "log10_of_the_prefactor_of_exp(−ΔH/RT)_per_s": 20.0}}}, "species": [{"species": "AsEt3", "name": "triethylarsine", "formula": "C6H15As", "spin": "singlet", "starts_relaxed": {"by the learned potential": 32, "by DFT, until clearly higher": 3}, "in_PBE0-D3(BJ)": {"bonds_to_the_centre": [{"ligand": "Et", "count": 3, "distances_Å": {"As–C": 1.973}, "bond_order": 0.96, "relaxed_force_constant_N_per_m": 236, "ligand's_intrinsic_charge_e": -0.17}], "angles_degrees": {"C–As–C": [97]}, "centre's_charge_e": {"intrinsic": 0.51, "Bader": 0.85}, "dipole_moment_D": 1.09, "highest_filled_level_eV": -6.38, "orbital_gap_eV": 6.25, "zero_point_energy_kJ_per_mol": 517.4, "entropy_at_298_K_J_per_mol_K": 426, "strongest_harmonic_infrared_bands_[cm⁻¹,km/mol]": [[578, 29], [1494, 36], [3044, 169], [3109, 65], [3122, 105]], "atoms_Å": "As 0.000 0.000 0.000; C 1.709 -0.875 -2.191; C 1.211 -1.319 -0.828; H 0.887 -0.755 -2.900; H 2.402 -1.604 -2.619; H 2.231 0.082 -2.130; H 0.684 -2.275 -0.888; H 2.049 -1.449 -0.139; C 0.626 -1.063 2.639; C -0.471 -1.069 1.590; H 1.550 -1.504 2.259; H 0.334 -1.635 3.524; H 0.858 -0.046 2.964; H -1.389 -0.639 1.994; H -0.702 -2.086 1.262; C -2.827 0.333 -0.620; C -1.599 -0.439 -1.067; H -3.097 0.096 0.412; H -3.694 0.100 -1.243; H -2.659 1.411 -0.675; H -1.764 -1.519 -1.008; H -1.357 -0.202 -2.106"}}, {"species": "AsEt2", "name": "diethylarsenic", "formula": "C4H10As", "spin": "doublet", "⟨S²⟩_in_ωB97M-V": 0.753, "starts_relaxed": {"by the learned potential": 32, "by DFT, until clearly higher": 3}, "in_PBE0-D3(BJ)": {"bonds_to_the_centre": [{"ligand": "Et", "count": 2, "distances_Å": {"As–C": 1.972}, "bond_order": 0.98, "relaxed_force_constant_N_per_m": 232, "ligand's_intrinsic_charge_e": -0.15}], "angles_degrees": {"C–As–C": [96]}, "centre's_charge_e": {"intrinsic": 0.3, "Bader": 0.54}, "centre's_intrinsic_spin_population": 1.0, "dipole_moment_D": 1.29, "highest_filled_level_eV": -5.73, "orbital_gap_eV": 3.53, "zero_point_energy_kJ_per_mol": 341.7, "entropy_at_298_K_J_per_mol_K": 366, "strongest_harmonic_infrared_bands_[cm⁻¹,km/mol]": [[1226, 18], [1493, 27], [3042, 105], [3110, 45], [3120, 55]], "atoms_Å": "As 0.000 0.000 0.000; C -1.375 -1.359 2.178; C -0.668 -1.641 0.865; H -0.709 -0.872 2.893; H -1.738 -2.280 2.640; H -2.236 -0.702 2.033; H -1.336 -2.138 0.155; H 0.187 -2.307 1.012; C 1.417 0.092 -2.545; C 0.772 -0.888 -1.582; H 0.695 0.823 -2.913; H 2.227 0.646 -2.065; H 1.838 -0.422 -3.412; H -0.031 -1.449 -2.069; H 1.497 -1.623 -1.222"}}, {"species": "Et", "name": "ethyl radical", "formula": "C2H5", "smiles": "[CH2]C", "spin": "doublet", "⟨S²⟩_in_ωB97M-V": 0.753}], "run_times": ["search over shapes, conformers and spins, with the learned potential OrbMol-v2, 3 runs (7 to 22 atoms): 14 to 141 s each on 4 vCPUs (AMD EPYC, Intel Xeon).", "PBE0-D3(BJ) relaxations and vibrations, in the DFT code (22 atoms): 126 s on 8 vCPUs (AMD EPYC).", "single points in four functionals, with PBE0's charges and bond orders, in the DFT code (22 atoms): 77 s on 8 vCPUs (AMD EPYC).", "PBE0-D3(BJ) relaxations and vibrations, in the DFT code, 2 runs (7 to 15 atoms): 20 to 154 s each on 4 vCPUs (AMD EPYC).", "single points in four functionals, with PBE0's charges and bond orders, in the DFT code, 2 runs (7 to 15 atoms): 19 to 93 s each on 4 vCPUs (AMD EPYC).", "CCSD(T) in a triple-zeta basis, and MP2 in a quadruple-zeta one, in the DFT code (22 atoms): 159 s on 32 vCPUs (AMD EPYC).", "CCSD(T) in a triple-zeta basis, and MP2 in a quadruple-zeta one, in the DFT code (15 atoms): 272 s on 16 vCPUs (AMD EPYC).", "CCSD(T) in a triple-zeta basis, and MP2 in a quadruple-zeta one, in the DFT code (7 atoms): 9 s on 4 vCPUs (AMD EPYC).", "PBE0-D3(BJ) single points of the two unrelaxed fragments, in the DFT code (15 atoms): 5 s on 4 vCPUs (AMD EPYC)."]}